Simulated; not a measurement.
{"formula": "AgCuAl2Se4", "space_group": "I-42m", "property": "surface energy and band edges", "of": {"face": "(1 0 3)", "terminations": ["half a plane of Ag, with Se at 0.42 Å beneath it as cut", "half a plane of Ag, with Se at 0.42 Å beneath it as cut"]}, "method": {"name": "r²SCAN on a slab, with HSE06 for the band edges that are marked so", "program": "dft", "known_error": "In our tests on ten faces, ionisation energies were on average 0.4 eV off in HSE06 and 0.8 in r²SCAN, and up to 1.1 and 1.7 too low (MgO), and seven faces' affinities 0.3 and 0.4 eV off on average, and up to 0.9 and 1.2; the surface energy is untested."}, "notes": ["The cut leaves half of one plane on each side, and a face that ends in a whole plane can have very different values.", "The cut breaks 3.5 Ag–Se (2.61 Å), 3.5 Al–Se (2.42 Å) and 3.5 Cu–Se (2.42 Å) bonds per nm², for the two new faces together.", "The slab's two sides end in the same planes, but their atoms may lie differently, so its energy and stress are their means, and any pair of numbers has one for each.", "The slab is bare and stoichiometric. A learned potential (PET-OMat) chose its cut and starting positions, from which r²SCAN relaxed it, with its middle held. A reconstruction may have been missed.", "The remaining notes are on the crystal's structure and ground state.", "r²SCAN puts Cu's and Ag's filled d levels too high, so such a compound's gap is typically 0.6 to 1.1 eV too narrow, and can close."], "caution": "Some of these results are doubtful; see the notes after them.", "structure": {"cell": {"a": 5.595, "c": 11.775}, "sites": [["Ag", "2a", 0, 0, 0], ["Cu", "2b", 0, 0, 0.5], ["Al", "4d", 0, 0.5, 0.25], ["Se", "8i", 0.2346, 0.2346, 0.368]], "relaxed_in": "r²SCAN", "starting_structure": "a calculated one from the Alexandria database", "slab": {"atoms": 96, "thickness_A": 19.3, "surface_cell": {"a": 10.63, "b": 11.19, "gamma": 74.7}}}, "values": {"mean_surface_energy_J_per_m2": 0.41, "ionisation_energy_eV": [5.15, 5.15], "electron_affinity_eV": [4.06, 4.05], "ionisation_energy_hse06_eV": [5.69, 5.68], "electron_affinity_hse06_eV": [3.94, 3.93], "mean_tensile_surface_stress_averaged_over_directions_N_per_m": 0.7, "outer_atoms_move_out_from_slab_middle_A": [{"Ag": -0.82}, {"Ag": -0.81}]}, "ground_state": {"method": "r²SCAN", "program": "dft", "energy_above_hull_meV_per_atom": 34, "magnetic_order": "none"}, "notes_on_the_results": {"notes": ["Relaxing moves Ag atoms by up to 1.1 Å, so the values are of a face that has rearranged, and may no longer end as it was cut.", "Another cut of this face gives 0.43 J/m².", "Another cut of this face, which the learned potential puts about as low or lower, wasn't calculated to the end or failed a check."]}, "run_times": {"this_property": ["The learned potential PET-OMat, first guess at the structure, which DFT may not use (8 atoms): 8 s on 4 vCPUs (Intel Xeon).", "The learned potential PET-OMat, screening and relaxations of candidate slabs, 3 runs (at most 128 atoms): from 60 s (1 face) to 4.5 min (13 faces) on 16 vCPUs (Intel Xeon), summing to 6.8 min.", "r²SCAN single point, 11 runs: from 13 s (8 atoms, 80 k-points) to 2.5 min (8 atoms, 1,260 k-points) on 4 vCPUs (AMD EPYC), summing to 7.2 min.", "r²SCAN single point, 11 runs (cell with vacuum): from 23 s (64 atoms, 3 k-points) to 2.8 min (48 atoms, 60 k-points) on 16 vCPUs (AMD EPYC), summing to 11 min.", "r²SCAN relaxation in a fixed cell (24 atoms, 9 k-points, cell with vacuum, 4 steps): 49 s on 4 vCPUs (Intel Xeon Platinum 8488C).", "r²SCAN relaxation in a fixed cell, 2 runs (cell with vacuum): 27 s (48 atoms, 3 k-points, 5 steps) and 56 s (64 atoms, 4 k-points, 6 steps) on 16 vCPUs (AMD EPYC).", "r²SCAN relaxation in a fixed cell, 5 runs (cell with vacuum): from 19 s (32 atoms, 9 k-points, 5 steps) to 2.2 min (96 atoms, 4 k-points, 6 steps) on 16 vCPUs (AMD EPYC), summing to 5.8 min.", "r²SCAN single point with band energies, 4 runs (cell with vacuum): from 36 s (32 atoms, 16 k-points, bands at 24 k-points) to 4.6 min (96 atoms, 4 k-points, bands at 14 k-points) on 16 vCPUs (AMD EPYC), summing to 12 min.", "r²SCAN single point with band energies (8 atoms, 75 k-points, bands at 1 k-point): 8 s on 4 vCPUs (AMD EPYC).", "HSE06 single point, 5 runs: from 16 s (8 atoms, 75 k-points) to 7.7 min (64 atoms, 4 k-points, cell with vacuum) on 16 vCPUs, summing to 14 min.", "Together these used 14 vCPU-hours.", "These runs were for 5 cuts of its faces together."]}}